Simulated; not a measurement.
{"material": "amorphous Si₈₀B₂₀ oxynitride with 69% N", "nominal_atomic_percent": {"B": 8.29, "N": 40.4, "O": 18.15, "Si": 33.16}, "how_its_cells_were_made": "The learned potential PET-MAD-S 1.6 cooled 6 melts of about 99 atoms (starting temperature 3900 to 4300 K) at 110 to 120 K/ps, with its pressure corrected to DFT's, to 45% of their starting temperature, and then to 300 K in a few ps. VASP, in r²SCAN+rVV10 without spin, then relaxed each glass's atoms and volume at 0 K. Springs kept the hot anions from pairing. So fast a quench leaves more disorder than a real glass has, and the composition may really crystallise or unmix.", "cell": "Number 6 of 6. One cell's values scatter about the glass's.", "atoms_in_the_cell": {"B": 8, "N": 40, "O": 18, "Si": 33}, "structure": {"method": "A learned potential's quench, last relaxed in r²SCAN+rVV10 by our DFT code.", "cubic_cell_side_angstrom": 10.383, "positions_angstrom": {"B": [[4.94, 10.0, 6.92], [8.62, 0.72, 0.68], [5.02, 4.79, 7.33], [2.93, 7.5, 9.6], [5.55, 4.05, 9.3], [9.23, 7.59, 9.19], [1.09, 2.55, 2.99], [3.59, 9.61, 9.91]], "N": [[2.65, 4.35, 0.39], [4.62, 7.29, 4.35], [5.82, 8.83, 7.17], [4.37, 4.66, 8.65], [2.06, 6.49, 9.98], [1.11, 8.86, 7.09], [2.44, 9.86, 8.93], [1.32, 2.32, 1.57], [10.21, 8.58, 9.54], [8.73, 6.56, 10.06], [5.67, 9.78, 4.0], [8.29, 2.42, 8.04], [5.57, 2.7, 9.81], [9.12, 8.9, 5.82], [6.06, 3.67, 2.25], [2.33, 6.66, 2.47], [4.03, 2.37, 1.75], [7.33, 7.21, 5.7], [0.12, 4.94, 1.31], [6.15, 8.75, 1.28], [8.85, 1.96, 1.36], [7.63, 0.37, 9.99], [6.23, 0.98, 1.8], [5.14, 6.27, 1.84], [10.14, 3.0, 3.21], [10.1, 0.78, 8.51], [4.88, 1.08, 7.33], [5.08, 2.1, 4.4], [3.72, 4.58, 3.72], [3.67, 8.32, 0.17], [5.21, 6.06, 6.75], [5.83, 7.13, 9.44], [0.55, 8.27, 4.2], [6.88, 4.67, 9.03], [8.29, 7.43, 7.99], [3.75, 9.55, 6.13], [3.42, 7.58, 8.17], [5.82, 3.6, 6.85], [8.16, 8.63, 3.19], [4.76, 0.08, 9.91]], "O": [[3.01, 9.13, 3.5], [10.29, 3.2, 9.83], [7.65, 1.55, 3.95], [1.92, 5.1, 7.85], [1.31, 9.14, 1.62], [7.72, 10.28, 7.27], [6.38, 5.36, 4.14], [9.83, 0.33, 3.69], [8.28, 4.81, 6.8], [3.02, 2.07, 9.55], [9.31, 10.03, 1.15], [2.07, 2.51, 3.97], [7.91, 5.67, 1.98], [9.99, 7.44, 1.67], [3.38, 3.18, 6.1], [10.23, 6.35, 6.41], [0.18, 3.45, 7.16], [1.49, 4.83, 5.28]], "Si": [[2.61, 3.78, 4.79], [10.2, 3.12, 1.19], [2.74, 2.68, 0.72], [8.51, 6.38, 6.57], [4.59, 3.22, 3.13], [6.21, 10.27, 0.47], [5.15, 7.54, 0.62], [8.29, 0.76, 8.46], [9.08, 1.7, 3.13], [0.24, 8.16, 5.86], [2.75, 8.96, 7.42], [4.5, 1.53, 9.03], [6.45, 5.27, 2.5], [7.29, 6.31, 9.21], [7.35, 3.73, 7.63], [5.65, 2.47, 1.13], [6.63, 8.85, 2.9], [10.29, 8.82, 0.88], [4.84, 2.39, 6.12], [5.07, 7.41, 7.87], [1.75, 8.26, 2.94], [6.16, 1.02, 3.57], [9.98, 2.54, 8.41], [9.27, 6.06, 1.23], [1.71, 5.64, 1.1], [5.89, 6.47, 5.22], [0.82, 4.86, 6.73], [9.38, 9.21, 4.12], [4.21, 8.98, 4.55], [3.88, 6.22, 3.1], [0.71, 9.76, 8.57], [2.79, 5.06, 9.22], [7.59, 8.71, 6.75]]}}, "density": {"method": "The volume that VASP's r²SCAN+rVV10 gave after the learned potential's quench.", "known_error": "It was 4% from the measured density (root mean square) in 45 oxide glasses and dense films.", "g_per_cm3": 2.76}, "thermal_conductivity": {"method": "Calculated by the harmonic theory of Allen and Feldman, in r²SCAN+rVV10 without spin, by our plane-wave PAW DFT code. That relaxed the cell's atoms again at its volume, to 0.003 eV/Å, and found its force constants by perturbation theory, at 500 eV and Γ. They were interpolated to 4×4×4 wavevectors, with the long-ranged forces of the Born charges. A mode's diffusivity sums its couplings to the others by the heat flux, and we gave that sum's delta function a Gaussian's standard deviation of 1.9 meV, which is four spacings of the lower half of the modes. The modes have Bose–Einstein statistics, and the structure is frozen at every temperature. Anharmonicity, the long free paths of sound waves, any electrons' heat and a film's interfaces are left out.", "known_error": "It usually reads low, and it failed its check on films. For about 55 bulk oxide glasses at room temperature, it gave a median 0.8 of the measured value, and 0.65 to 1.1 for eight in ten. About a quarter of those were measured as diffusivities, which we multiplied by our own heat capacities. For 19 oxide and nitride films the median was 0.8 too, but that range was 0.5 to 1.6, and it predicted the changes between one laboratory's films no better than assuming none. In–Zn and In–Ga–Zn oxides read 0.45 to 0.75, and no oxide of Hf or Zr could be checked. Other temperatures are nearly unchecked, and the cold values can be much lower still, as Si₃N₄'s was at 100 K.", "cautions": ["Some of these results are doubtful; see the notes after them."], "at_300_k_w_per_m_k": 1.21, "along_x_y_and_z_at_300_k_w_per_m_k": [1.26, 1.22, 1.15], "by_temperature_w_per_m_k": {"100 K": 0.436, "150 K": 0.706, "200 K": 0.92, "250 K": 1.08, "300 K": 1.21, "400 K": 1.38, "500 K": 1.49, "600 K": 1.56}, "notes_on_the_results": {"cautions": ["In this cell, halving or doubling the Gaussian changes the value at 100 K by 11%."]}}, "dielectric_response": {"method": "Perturbation theory in r²SCAN+rVV10 by our DFT code, on a shifted 2×2×2 mesh, with the ions' part from the harmonic modes at Γ. One soft mode can dominate that part in a cell.", "known_error": "These weren't themselves checked against measurements. In 356 oxide cells both constants were a median 2% above those of a method in VASP, whose static constant erred by about 25% against measured oxides. That one was 1.6 to 1.8 times too high for five of nine films with much La or Zr, and only 0.4 to 0.6 of the four highest measured constants, those of Nb₂O₅, SrTa₂O₆, LaLuO₃ and a bismuth borate.", "electronic_dielectric_constant": 3.47, "static_dielectric_constant": 6.76, "mean_born_charges_e": {"B": 2.05, "N": -2.26, "O": -1.91, "Si": 3.29}}, "run_times": ["r²SCAN+rVV10 relaxation, perturbation theory with a field and Allen–Feldman sums in our DFT code (99 atoms): 336 s on 16 vCPUs (AMD EPYC)."]}